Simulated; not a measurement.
{"formula": "Ru5Si3", "space_group": "Pbam", "property": "phonon-limited electrical resistivity", "method": {"name": "Harmonic phonons and their coupling to the electrons by linear response in r²SCAN, without spin–orbit coupling, and then the Boltzmann equation, whose result our own script scales to the converged plasma energy", "program": "dft", "known_error": "In our tests it gave 0.35 to 1.6 times the measured resistivities of 37 compounds, and typically 0.85 times."}, "notes": ["The mesh of phonons stands for a supercell 13 Å wide. The electrons' smearing of 0.4 eV, with which the phonons were calculated, can hide a weak charge-density wave. For the sums over the Fermi surface, the phonons and their coupling were interpolated onto a much denser mesh.", "The resistivity that is given without an axis is the inverse of the conductivity's mean over directions, the mean free path is a mean too, and the plasma energy a root mean square.", "In our tests on 20 superconductors, λ in r²SCAN was typically 1.5 times the value inferred from experiment."], "caution": "Some of these results are doubtful; see the notes after them.", "structure": {"cell": {"a": 5.234, "b": 9.784, "c": 4.018}, "sites": [["Ru", "2a", 0, 0, 0], ["Ru", "4g", 0.1579, 0.2731, 0], ["Ru", "4h", 0.1654, 0.6094, 0.5], ["Si", "2c", 0, 0.5, 0], ["Si", "4h", 0.1302, 0.8636, 0.5]], "relaxed_in": "r²SCAN", "starting_structure": "a calculated one from the Materials Project"}, "values": {"resistivity_300K_microohm_cm": 76, "resistivity_by_axis_300K_microohm_cm": {"a": 100, "b": 120, "c": 47}, "resistivity_rise_300K_percent_per_K": 0.37, "resistivity_77K_microohm_cm": 12, "resistivity_of_8nm_wire_along_best_of_three_axes_300K_microohm_cm": 55, "current_weighted_mean_free_path_300K_nm": 2.3, "drude_lifetime_300K_fs": 6.8, "electronic_thermal_conductivity_by_wiedemann_franz_300K_W_per_m_K": 9.7, "plasma_energy_eV": 3.1, "plasma_energy_by_axis_eV": {"a": 2.5, "b": 2.4, "c": 4.0}, "root_mean_square_fermi_speed_1e6_m_per_s": 0.26, "states_of_both_spins_at_fermi_level_per_eV_per_atom": 0.71, "electron_phonon_coupling_lambda": 0.69, "transport_electron_phonon_coupling": 0.72, "phonon_energy_below_which_half_of_the_transport_coupling_lies_meV": 17, "phonon_energy_below_which_half_of_the_resistivity_at_77K_lies_meV": 12}, "ground_state": {"method": "r²SCAN", "program": "dft", "energy_above_hull_meV_per_atom": 38, "magnetic_order": "none"}, "notes_on_the_results": {"notes": ["In μΩ cm, the resistivity is 1207 times the transport coupling, λ_tr, over the square of the plasma energy in eV, times 0.95 for how fully 300 K excites the phonons, and times 0.88 for the rest: the current favours the states that scatter least, and the bands change within kT of the Fermi level. The rise with temperature and the value at 77 K are by Ziman's formula, which at 77 K lay 10 to 80% above the full Boltzmann equation in our tests.", "The mean free path is so short that a real crystal's resistivity would begin to saturate, below the value given. The wire is a square one along c, the best of three directions at right angles, whose walls scatter every electron diffusely. Wires in other directions may differ: in our two tests on cubic metals, they gave up to 7% more in NiAl, and about twice as much in ReO₃.", "The mean free path isn't scaled to the converged plasma energy, and its convergence with the mesh for the Fermi surface wasn't checked. With an eighth of the points on the mesh for the Fermi surface, the resistivity comes out 1% lower, and changes by up to 3% along single directions, and the wire's differs by 1%. The density of states on the mesh for the Fermi surface is 3% above the converged one, so λ is probably about as much too high. The figure that is given for the states at the Fermi level is the converged one, and not the mesh's. The phonons' own mesh wasn't refined. At q = (0, 0.5, 0), q = (0, 0.5, 0.5), q = (0.5, 0.5, 0) and q = (0.5, 0.5, 0.5) in the reciprocal axes of the cell that is given, where a distortion would double the primitive cell, the phonons are merely interpolated, so an instability there could be missed.", "The remaining notes are on the crystal's structure and ground state.", "Learned potentials relaxed some other structures of this formula and put them higher, and DFT didn't calculate them, so one may still be lower."]}, "run_times": {"this_property": ["r²SCAN single point (16 atoms, 48 k-points): 12 s on 4 vCPUs (AMD EPYC).", "r²SCAN single point (16 atoms, 448 k-points): 13 s on 16 vCPUs (AMD EPYC).", "r²SCAN relaxation (16 atoms, 192 k-points, 4 steps): 14 s on 16 vCPUs (AMD EPYC).", "r²SCAN DFPT electron–phonon coupling with its ground state, Boltzmann resistivity and Eliashberg equations (16 atoms, 216 k-points, 8-point q-mesh, 4,096-point fine k- and q-mesh): 5.8 h on 60 vCPUs (Intel Xeon).", "Together these used 348 vCPU-hours."]}}